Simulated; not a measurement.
{"formula": "RbKYb2P2", "space_group": "P4mm", "property": "Bader charges", "method": {"name": "r²SCAN+rVV10, with Bader's analysis of the density", "program": "our DFT code", "known_error": "In our tests on over 100 crystals, our DFT code's and VASP's mean charges of an element differed by 0.01 e in the median, and by about 0.3 e at most, in perchlorates, where our DFT code's match a calculation with all the electrons."}, "notes": ["A Bader charge is not an oxidation state: in a salt it's usually smaller, and in an alloy it also counts how the atoms share the space.", "Our own script averages the atoms' charges, and gives any maximum of the density on a bond between two like atoms of a non-metal or metalloid to those atoms.", "The values leave out spin–orbit coupling.", "The remaining notes are on the crystal's structure and ground state.", "r²SCAN binds trivalent Yb too weakly, by about 0.6 eV for each Yb atom beyond its usual error, and divalent YbCl₂ by 0.4, in our tests against measurement.", "r²SCAN puts ytterbium's filled 4f states too high, so the real gap may be much wider than r²SCAN's.", "With spin–orbit coupling a gap in r²SCAN+rVV10 is usually too narrow, so it needn't be nearer the real one than the gap without."], "structure": {"cell": {"a": 4.92, "c": 7.656}, "sites": [["Rb", "1a", 0, 0, 0], ["K", "1b", 0.5, 0.5, 0.242], ["Yb", "2c", 0.5, 0, 0.6204], ["P", "1a", 0, 0, 0.4397], ["P", "1b", 0.5, 0.5, 0.8053]], "relaxed_in": "r²SCAN+rVV10", "starting_structure": "a calculated one from the Open Quantum Materials Database"}, "values": {"mean_charges_e": {"Rb": 0.69, "K": 0.74, "Yb": 1.31, "P": -2.02}, "mean_basin_volumes_Å3": {"Rb": 31.7, "K": 25.5, "Yb": 19.2, "P": 44.9}}, "ground_state": {"method": "r²SCAN+rVV10", "program": "our DFT code", "energy_above_hull_meV_per_atom": 69, "magnetic_order": "none"}, "notes_on_the_results": {"notes": ["The remaining notes are on the crystal's structure and ground state.", "Spin–orbit coupling takes the ground state's density of states at the Fermi level from 0.00 to 3.88 per eV per atom."]}, "run_times": {"this_property": ["Our DFT code, r²SCAN+rVV10 single point with Bader charges (6 atoms, 192 k-points): 24 s on 4 vCPUs (Intel Xeon)."]}}